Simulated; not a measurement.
{"material": "amorphous Zr₀.₇La₀.₃O₁.₅₉N₀.₁₈ on 4H-SiC", "family": "amorphous insulators on GaN and silicon carbide", "design": {"channel": "4H-SiC", "host": "Zr", "guest": "La", "share": 0.3, "nitrogen": 0.1}, "what": "band alignment of amorphous Zr₀.₇La₀.₃O₁.₅₉N₀.₁₈ on 4H-SiC(0001)", "method": "The line-up is the mean of 10 stacks in r²SCAN, and the insulator's edges are the median of 6 vibrating cells in dielectric-dependent PBE0. All were quenched with the learned potential PET-MAD. The channel's edges are HSE06's, with spin–orbit coupling. The code is our DFT code, but for the channel's lattice and spin–orbit shift and the permittivity, which are VASP's. The interfaces are abrupt, with no interlayer. A stack has a gap if r²SCAN gives it over 0.3 eV at its one k-point. The others are averaged in, and the barriers are unsound if they are the majority. The optical permittivity is from r²SCAN in VASP.", "check_against_measurements": {"summary": "Barriers for holes were compared with 18 photoemission values from three groups, mostly of simple oxides on GaN. A change of insulator within one group's values was 0.63 eV off, against 1.03 eV for predicting no change, but among the metal oxides alone it was hardly better than predicting no change. Barriers for electrons failed the same check (1.6 eV off, no better than no change), and oxynitrides, the interface's own dipole and the other properties are unchecked.", "properties": {"barrier for holes": {"bar": "missed, with an error in a change of 0.63 eV, where 0.5 was allowed and predicting no change gives 1.03", "least_change_taken_as_resolved": "0.65 eV"}}, "failed": {"barrier for electrons": "an error in a change of 1.63 eV, against a bar of 0.50 and 1.60 for predicting no change"}}, "known_limit": "Against 12 measured cases on GaN and SiC, ten of this method's conduction edges were within about 0.8 eV, as often high as low. MgO's was about 3 eV too low, and that of an oxide of Al and Ti 1.5 eV too high. So a change in the barrier for electrons between insulators was no better than predicting none.", "caveats": ["By our own rule, a cell is partly crystallised if its cations' strongest Bragg peak is over half a perfect crystal's. Glassy ones have 0.15 to 0.4 of it, and some lie between.", "The hybrid's gaps of these glasses can miss those of real films by about 2 eV either way. Silica's is 9.9 eV against a measured 8.9 (Afanas'ev and Stesmans, 2000), and MgO's barriers on GaN are 2.3 eV for holes and 0.1 for electrons, against a measured 1.2 and 2.8 (Supardan and colleagues, 2019)."], "percent_of_stacks_with_a_gap": 100.0, "channel_gap_ev": 3.137, "values": {"electron_barrier_ev": 0.017, "hole_barrier_ev": 1.558, "insulator_gap_ev": 4.712, "density_g_cm3": 5.484, "optical_permittivity": 4.589}, "standard_errors_of_sampling": {"electron_barrier_ev": 0.121, "hole_barrier_ev": 0.121, "insulator_gap_ev": 0.13, "density_g_cm3": 0.09, "optical_permittivity": 0.067}, "partly_crystallised_but_counted_with_the_rest": {"stacks": "2 of 10", "cells_of_the_glass": "1 of 6"}, "definitions": "The barrier for holes is the channel's valence edge less the insulator's, and that for electrons is the insulator's conduction edge less the channel's. By our own rule, the glass's valence edge passes over one filled level for every 20 anions, which in oxides usually puts it 0.2 to 0.7 eV under the highest, and with nitrogen can put it further. Its conduction edge passes over up to as many empty levels that are spread over fewer than ten atoms.", "run_times": ["r²SCAN and HSE06 on the channel's crystal in our DFT code (8 atoms): 8 s on 16 vCPUs (Intel Xeon).", "melt, quench and vibrations of the glass with PET-MAD, 6 runs (94 atoms): 1,586 to 2,469 s each on 4 vCPUs (AMD EPYC).", "r²SCAN relaxation of the glass in our DFT code, 6 runs (94 atoms): 248 to 371 s each on 16 vCPUs (Intel Xeon).", "levels of the glass in our DFT code, once with HSE06 and twice with dielectric-dependent PBE0, 6 runs (94 atoms): 337 to 538 s each on 16 vCPUs (Intel Xeon).", "melt and quench of the insulator on the channel with PET-MAD, 10 runs (271 atoms): 1,190 to 2,723 s each on 16 vCPUs (AMD EPYC).", "r²SCAN relaxation of the stack in our DFT code, 10 runs (367 atoms): 217 to 417 s each on 16 vCPUs (Intel Xeon)."]}